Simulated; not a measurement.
{"formula": "BiIn2Se4", "space_group": "P4/nnc", "property": "electronic permittivity and Born charges", "method": {"name": "HSE06 perturbation theory, with the ions held, on the structure from r²SCAN+rVV10", "program": "dft", "known_error": "In our tests of HSE06 on 19 crystals without moments, the electronic permittivity was typically 2% from the measured one, and at worst 35% too low."}, "notes": ["The indices and the reflectance, at normal incidence, hold well below the gap and above the vibrations, and the polarisability is by Clausius and Mossotti's relation. A single permittivity is a mean over directions, and the single index and the reflectance follow from the mean electronic permittivity. The principal indices are listed lowest first, and the birefringence is their spread.", "Tensors have x along a and y in the plane of a and b, and a Born tensor is that of the atom at its site's listed position, with a row for each direction of the field. An element's sites are numbered in the structure's order.", "The structure's stability wasn't tested in HSE06.", "The values leave out spin–orbit coupling.", "The remaining notes are on the crystal's structure and ground state.", "Without spin–orbit coupling, the gap in r²SCAN+rVV10 of a compound of Pb, Bi or Po can be far wider than the real one, as it is in PbTe and Bi₂Te₃.", "With spin–orbit coupling a gap in r²SCAN+rVV10 is usually too narrow, so it needn't be nearer the real one than the gap without."], "caution": "Some of these results are doubtful; see the notes after them.", "structure": {"origin_choice": 2, "cell": {"a": 7.837, "c": 13.611}, "sites": [["Bi", "4e", 0.25, 0.25, 0.1322], ["In", "4c", 0.25, 0.75, 0.75], ["In", "4d", 0.25, 0.75, 0], ["Se", "16k", 0.064, 0.5789, 0.1257]], "relaxed_in": "r²SCAN+rVV10", "starting_structure": "a guess, made by putting other elements into another crystal's structure, and relaxing or resizing it with learned potentials"}, "values": {"electronic_permittivity": 7.66, "refractive_index": 2.77, "principal_refractive_indices": [2.739, 2.781, 2.781], "birefringence": 0.042, "reflectance_below_the_gap": 0.22, "electronic_polarisability_Å3_per_formula_unit": 34.4, "electronic_permittivity_tensor": [[7.74, 0, 0], [0, 7.74, 0], [0, 0, 7.5]], "born_charges_e": [{"site": "Bi", "mean": 3.39, "tensor": [[4.87, 1.23, 0], [-1.23, 4.87, 0], [0, 0, 0.43]]}, {"site": "In1", "mean": 2.82, "tensor": [[3.57, 0, 0], [0, 1.55, 0], [0, 0, 3.34]]}, {"site": "In2", "mean": 3.04, "tensor": [[2.57, -0.98, 0], [0.98, 2.57, 0], [0, 0, 3.98]]}, {"site": "Se", "mean": -2.31, "tensor": [[-1.32, 0.03, -0.07], [-0.18, -3.68, 0.14], [-0.03, 0.23, -1.94]]}]}, "ground_state": {"method": "r²SCAN+rVV10", "program": "dft", "energy_above_hull_meV_per_atom": 0, "magnetic_order": "none"}, "notes_on_the_results": {"notes": ["Those differ slightly, which adds to the error of any difference between the runs, and can by itself fail a check.", "The field's k-mesh was a little too coarse. So HSE06's response is corrected by two thirds of the change that r²SCAN shows from that mesh to a converged one, since HSE06's electronic permittivity changed by about that share in our tests. Uncorrected, the mean electronic permittivity is 7.41.", "The remaining notes are on the crystal's structure and ground state.", "The ground state's band edges weren't searched for again with spin–orbit coupling, so its gap with that may be too wide."]}, "run_times": {"this_property": ["HSE06 single point (28 atoms, 8 k-points): 58 s on 16 vCPUs (AMD EPYC).", "HSE06 DFPT permittivity and Born charges with their ground state (28 atoms, 8 k-points): 25 min on 32 vCPUs (AMD EPYC).", "r²SCAN DFPT permittivity and Born charges with their ground state (28 atoms, 8 k-points): 4.1 min on 16 vCPUs (AMD EPYC).", "r²SCAN DFPT permittivity and Born charges with their ground state (28 atoms, 16 k-points, further k-points of its own for the field's response): 43 s on 16 vCPUs (AMD EPYC).", "Together these used 15 vCPU-hours."]}}